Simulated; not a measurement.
{"formula": "Ag6AuSn2", "space_group": "C2/c", "property": "relaxed structure and formation energy", "method": {"name": "r²SCAN", "program": "dft", "known_error": "On alloys and other crystals with few anions or none in our tests, it missed measured formation enthalpies by 0.05 eV per atom and volumes by 1.5% on average. Its competing phases and elements may have used any of our builds. Put on one zero, their energies agreed within 0.13 meV per atom in nine of ten, but about one magnetic run in fifty ended in another state."}, "notes": ["A learned potential took the relaxation's first steps, and DFT finished it. No distortion of lower symmetry was looked for, except any that an order of spins or orbitals brings, so the crystal may be unstable against one.", "The values with spin–orbit coupling rest on a further run, with no atom moved. All the others leave it out.", "The hull is built from a list of measured and predicted phases of these elements, in the same method. Most of those were relaxed by a learned potential and then loosely by DFT, which in a few left the potential's cell as it was.", "In our tests the cohesive energies of 22 transition metals missed by 0.4 eV per atom on average, and a compound carries its elements' errors in proportion.", "The states at the Fermi level are averaged over about 0.1 eV.", "A label such as Ag1 counts that element's sites, in the structure's order.", "The formation energy is relative to fcc Ag, fcc Au and grey Sn.", "Our list of phases has no other structure of this formula, so none was compared.", "r²SCAN puts grey tin, the reference for Sn, about 0.1 eV per atom too far below white tin, the metal (against the real difference in Mehl et al., arXiv:2010.07168). So a metal's formation energy can be about 0.1 eV too high for each Sn atom, as our fit to measured intermetallics also finds, with a wide scatter. That changes its energy above the hull only where elemental Sn is a competing phase."], "values": {"formation_energy_eV_per_atom": 0.042, "energy_above_hull_meV_per_atom": 74, "cohesive_energy_eV_per_atom": 2.98, "band_gap_eV": 0.0, "states_at_fermi_level_per_eV_per_atom": 0.28, "unenhanced_sommerfeld_coefficient_mJ_per_K2_per_mol_of_atoms": 0.66, "density_g_per_cm3": 10.47, "volume_Å3_per_atom": 19.06, "magnetic_order": "none", "formation_energy_with_spin_orbit_eV_per_atom": 0.044, "band_gap_with_spin_orbit_eV": 0.0, "states_at_fermi_level_with_spin_orbit_per_eV_per_atom": 0.28, "dimensions_of_bonding": 3, "is_polar": false, "nearest_neighbours_Å": {"Ag–Ag": 2.74, "Ag–Sn": 2.84, "Au–Sn": 2.89}, "neighbours": {"Ag1": "7 Ag (6 at 2.74 to 3.00 and 1 at 3.40 Å), 3 Sn (1 at 2.95, 1 at 2.96 and 1 at 3.03 Å) and 1 Au at 3.09 Å", "Ag2": "8 Ag at 2.78 to 3.40 Å, 2 Sn at 2.89 and 3.15 Å and 2 Au at 2.90 and 3.05 Å", "Ag3": "8 Ag at 2.74 to 3.08 Å, 2 Sn at 2.84 and 2.93 Å and 1 Au at 3.10 Å", "Au": "4 Sn (2 at 2.89 and 2 at 2.93 Å) and 8 Ag at 2.90 to 3.10 Å", "Sn": "7 Ag at 2.84 to 3.15 Å, 2 Au at 2.89 and 2.93 Å and 1 Sn at 3.27 Å"}, "lowest_mixture_of_other_formulas": [{"formula": "Ag", "share_of_atoms": 0.667}, {"formula": "Au2Sn3", "space_group": "Pnma", "share_of_atoms": 0.278, "formation_energy_eV_per_atom": -0.115, "structure_is_from": "our own calculations"}, {"formula": "Sn", "share_of_atoms": 0.056}], "energy_above_that_mixture_meV_per_atom": 74}, "structure": {"cell": {"a": 10.819, "b": 10.125, "c": 7.528, "beta": 123.7}, "sites": [["Ag", "8f", 0.0354, 0.1331, 0.4639], ["Ag", "8f", 0.0933, 0.4053, 0.1772], ["Ag", "8f", 0.2296, 0.3419, 0.6275], ["Au", "4e", 0, 0.6736, 0.25], ["Sn", "8f", 0.1949, 0.0966, 0.9428]], "relaxed_in": "r²SCAN", "before_relaxation": {"source": "a calculated one from the Alexandria database", "space_group": "C2/c", "cell": {"a": 10.866, "b": 10.285, "c": 7.569, "beta": 123.22}, "sites": [["Ag", "8f", 0.0351, 0.1335, 0.4634], ["Ag", "8f", 0.0945, 0.4055, 0.178], ["Ag", "8f", 0.2288, 0.3418, 0.6291], ["Au", "4e", 0, 0.6714, 0.25], ["Sn", "8f", 0.1909, 0.0951, 0.938]]}}, "notes_on_the_results": {"notes": ["No lower state came from starting with parallel spins.", "Its electrons could fill whole bands, but these overlap the next by at least 0.84 eV."]}, "run_times": {"relaxation_and_ground_state": ["The learned potential PET-MAD, first guess at the structure, which DFT may not use (18 atoms): 14 s on 4 vCPUs (AMD EPYC).", "r²SCAN single point (18 atoms, 3×3×3 k-mesh, spin-polarised): 47 s on 4 vCPUs (Intel Xeon).", "r²SCAN single point, 4 runs (18 atoms): from 11 s (100 k-points, spin-polarised, light settings) to 40 s (252 k-points) on 16 vCPUs, summing to 83 s.", "r²SCAN relaxation, 2 runs (18 atoms): 24 s (252 k-points, 4 steps) and 42 s (120 k-points, 6 steps) on 16 vCPUs (AMD EPYC).", "r²SCAN single point with band energies (18 atoms, 147 k-points, bands at 213 k-points): 52 s on 16 vCPUs (Intel Xeon).", "r²SCAN single point with density of states (18 atoms, 60 k-points, 480-point k-mesh for the density of states): 30 s on 16 vCPUs (Intel Xeon).", "r²SCAN+SOC single point with density of states (18 atoms, 60 k-points, 480-point k-mesh for the density of states): 62 s on 16 vCPUs (AMD EPYC).", "Together these used 82 vCPU-minutes."]}}